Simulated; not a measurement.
{"formula": "SrMgGa2", "space_group": "Pnma", "property": "relaxed structure and formation energy", "method": {"name": "r²SCAN", "program": "dft", "known_error": "On alloys and other crystals with few anions or none in our tests, it missed measured formation enthalpies by 0.05 eV per atom and volumes by 1.5% on average. Its competing phases and elements may have used any of our builds. Put on one zero, their energies agreed within 0.13 meV per atom in nine of ten, but about one magnetic run in fifty ended in another state."}, "notes": ["A learned potential took the relaxation's first steps, and DFT finished it. No distortion of lower symmetry was looked for, except any that an order of spins or orbitals brings, so the crystal may be unstable against one.", "The hull is built from a list of measured and predicted phases of these elements, in the same method. Most of those were relaxed by a learned potential and then loosely by DFT, which in a few left the potential's cell as it was.", "The states at the Fermi level are averaged over about 0.1 eV.", "A label such as Ga1 counts that element's sites, in the structure's order.", "The formation energy is relative to fcc Sr (ferromagnetic in r²SCAN, unlike the real metal; the moments lower that metal by about 8 meV per Sr atom), hcp Mg and α-Ga."], "values": {"formation_energy_eV_per_atom": -0.439, "energy_above_hull_meV_per_atom": 30, "cohesive_energy_eV_per_atom": 2.74, "band_gap_eV": 0.0, "states_at_fermi_level_per_eV_per_atom": 0.42, "unenhanced_sommerfeld_coefficient_mJ_per_K2_per_mol_of_atoms": 0.99, "density_g_per_cm3": 4.18, "volume_Å3_per_atom": 24.96, "magnetic_order": "none", "dimensions_of_bonding": 3, "is_polar": false, "nearest_neighbours_Å": {"Ga–Ga": 2.53, "Mg–Ga": 2.79, "Sr–Ga": 3.37}, "neighbours": {"Sr": "9 Ga at 3.37 to 3.46 Å and 4 Mg (2 at 3.74 and 2 at 3.76 Å)", "Mg": "5 Ga (1 at 2.79, 2 at 2.82 and 2 at 2.90 Å), 2 Mg at 3.28 Å and 4 Sr (2 at 3.74 and 2 at 3.76 Å)", "Ga1": "2 Ga at 2.53 Å (116° apart), 2 Mg at 2.79 and 2.82 Å and 5 Sr (2 at 3.38, 2 at 3.44 and 1 at 3.46 Å)", "Ga2": "2 Ga at 2.53 Å (116° apart), 3 Mg (1 at 2.82 and 2 at 2.90 Å) and 4 Sr (2 at 3.37, 1 at 3.38 and 1 at 3.40 Å)"}, "lowest_mixture_of_other_formulas": [{"formula": "SrMg2Ga2", "space_group": "I4/mmm", "share_of_atoms": 0.625, "formation_energy_eV_per_atom": -0.39, "structure_is_from": "OQMD"}, {"formula": "SrGa2", "space_group": "P6/mmm", "share_of_atoms": 0.375, "formation_energy_eV_per_atom": -0.602, "structure_is_from": "the Materials Project"}], "energy_above_that_mixture_meV_per_atom": 30}, "structure": {"cell": {"a": 8.33, "b": 4.277, "c": 11.207}, "sites": [["Sr", "4c", 0.1304, 0.25, 0.132], ["Mg", "4c", 0.5018, 0.25, 0.8893], ["Ga", "4c", 0.178, 0.25, 0.8258], ["Ga", "4c", 0.2293, 0.25, 0.4243]], "relaxed_in": "r²SCAN", "before_relaxation": {"source": "a calculated one from the Alexandria database", "space_group": "Pnma", "cell": {"a": 8.321, "b": 4.34, "c": 11.243}, "sites": [["Sr", "4c", 0.135, 0.25, 0.1338], ["Mg", "4c", 0.4988, 0.25, 0.8904], ["Ga", "4c", 0.1693, 0.25, 0.8274], ["Ga", "4c", 0.2321, 0.25, 0.4267]]}}, "notes_on_the_results": {"notes": ["Another structure of this formula, one built by analogy with a form of SrMgTl₂, in space group Fm-3m, lies 172 meV per atom above the crystal.", "No moments survive from a start with parallel spins."]}, "run_times": {"relaxation_and_ground_state": ["The learned potential PET-MAD, first guess at the structure, which DFT may not use (16 atoms): 14 s on 4 vCPUs (AMD EPYC).", "r²SCAN single point, 2 runs (16 atoms): 12 s (96 k-points, light settings) and 18 s (30 k-points, spin-polarised) on 4 vCPUs (AMD EPYC).", "r²SCAN single point, 2 runs (16 atoms): 7 s (240 k-points) and 7 s (96 k-points, spin-polarised, light settings) on 16 vCPUs (AMD EPYC).", "r²SCAN relaxation (16 atoms, 120 k-points, 6 steps): 22 s on 16 vCPUs (Intel Xeon).", "r²SCAN single point with band energies (16 atoms, 120 k-points, bands at 135 k-points): 33 s on 16 vCPUs (Intel Xeon).", "Together these used 21 vCPU-minutes."]}}